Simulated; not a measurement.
{"property": "migration barrier of a dopant or an impurity", "host": "InGaAs2", "host_structure": "ordered zinc-blende", "guest": "V", "defect": "interstitial V", "charge": 2, "unpaired_electrons": 3, "choice_of_charge": "A rough first look in r²SCAN tried the charges +2, +1 and 0. This one was taken as the lowest of those over part of the gap. It needn't be the stable one at a given Fermi level.", "definition": "The highest point of the lowest path that was found on which the guest can travel without end in at least one direction, counted from the defect's lowest form (a form is a relaxed local minimum), at a fixed charge and spin. As for diffusion in equilibrium, the path needn't pass through that form, though a guest that starts there has to get out of it first. The guest may take a host atom's site while that atom stays beside it (within 3.3 Å for the lowest form, unless the path has a lower one, and about 4.7 Å on the way, or 0.3 Å more in the larger cell). It leaves out the energy to form the defect, and any trapping at others.", "method": "Plane-wave PAW DFT in our DFT code, on the host's r²SCAN lattice, with the supercell fixed and all atoms free. Forms were relaxed from many starts and joined by climbing-image elastic bands, in r²SCAN at 420 eV, in 64 sites with 2×2×2 k-points. The search then went on from its low forms and hops in 144 sites with one mean-value k-point. In all it took 129 relaxations and 37 bands in r²SCAN. r²SCAN's barrier is from single points on the deciding structures, at 520 eV with 2×2×2 k-points. HSE06's adds to each of those the change from r²SCAN to HSE06 in the 64-site cell, where both relaxed the forms and the bands. HSE06 had no search of its own. The number of unpaired electrons was held, and a path on which it changes could be lower. A charged cell has a uniform background, and no correction, which would nearly cancel in a barrier. There is no zero-point, thermal, spin–orbit or added dispersion term.", "known_errors": "Against measured barriers of interstitials, r²SCAN missed 13 in covalent semiconductors, mostly silicon, by 0.11 eV on average (at worst 0.75 too low); 5 of H, Li and He in TiO₂, SnO₂ and In₂O₃ by 0.42 eV on average (at worst 1.15 too low); and 10 loosely measured ones, most in nitrides, by 0.43 eV on average (at worst 1.15 too low). HSE06 did about as well. None was of a halogen or in HfO₂, ZrO₂ or Al₂O₃, and a measured barrier can include trapping or be along a harder direction. The search can miss a lower form or path. A second one, with other random starts and twice the effort, moved 3 of 97 barriers by over 0.1 eV. VASP, on the same structures, came within 0.02 eV of 18 r²SCAN barriers of closed-shell defects in hosts with a gap, on average, and 0.11 at worst.", "migration_barrier_eV": {"r2SCAN": 1.04, "HSE06": null}, "r2SCAN_barrier_is_for_travel": "within the (0 0 1) plane", "why_null": {"HSE06": "Its elastic band in the smaller cell didn't converge to a saddle."}, "directions": {"about": "These are r²SCAN's as relaxed, and those by extent count from form A. Directions and planes are in the conventional cell, and stand for their equivalents, which together may span more dimensions than one path does. All but the lowest had a lighter search, and so are upper bounds.", "r2SCAN_barriers_by_extent_of_travel_eV": {"within the (0 0 1) plane": 1.04, "in all three dimensions": 1.22}}, "path": {"about": "Structures and energies here are r²SCAN's as relaxed, before the final single points, and energies count from form A. A letter stands for all of a form's copies by symmetry, and a hop may be taken either way. Up to five of the lowest forms are listed, with those on the path. Other atoms than those named may lie well off their sites.", "forms": {"A": {"r2SCAN_energy_eV": 0.0, "is": "V between the sites. Nearest to the guest are 2 Ga at 2.71 Å, 5 As at 2.75 to 2.88 Å, 2 In at 2.86 Å and 1 As at 3.09 Å."}, "B": {"r2SCAN_energy_eV": 0.31, "is": "V between the sites. Nearest to the guest are 4 As at 2.48 to 2.58 Å, 3 Ga at 3.00 to 3.09 Å and 1 In at 3.06 Å."}, "C": {"r2SCAN_energy_eV": 0.51, "is": "V between the sites. Nearest to the guest are 4 As at 2.56 to 2.65 Å, 2 Ga at 3.02 to 3.10 Å and 4 In at 3.06 to 3.09 Å."}, "D": {"r2SCAN_energy_eV": 1.42, "is": "V on a site of Ga, with a displaced Ga atom 2.6 Å from it. Nearest to the guest are 4 As at 2.50 to 2.55 Å and 1 Ga at 2.58 Å."}, "E": {"r2SCAN_energy_eV": 1.54, "is": "V on a site of In, with a displaced In atom 2.7 Å from it. Nearest to the guest are 4 As at 2.48 to 2.56 Å and 1 In at 2.72 Å."}}, "hops": [{"hop": 1, "between": ["A", "B"], "largest_moves": "V by 2.4 Å", "r2SCAN_energies_along_it_eV": [0.0, 0.19, 0.67, 1.04, 0.61, 0.31], "is_the_highest": true, "its_moments_or_occupations_change_on_the_way": true}], "a_sequence_of_hops_that_repeats": [1, 1], "at_the_highest_saddle": "Nearest to the guest are 3 As at 2.42 to 2.55 Å, 2 Ga at 2.58 to 2.70 Å and 1 In at 2.85 Å."}, "other_spins_with_energies_over_this_lowest_form": [{"unpaired_electrons": 1, "lowest_form_eV": {"r2SCAN_in_the_smaller_cell": 0.84}, "top_of_its_path_eV": {"r2SCAN_in_the_smaller_cell": 1.5}}], "r2SCAN_as_relaxed_by_sites_in_the_supercell_eV": {"64": 1.04, "144": 1.04, "64, for the larger cell's form and saddle": 1.04}, "structures": {"about": "The cells are the host's r²SCAN ones. The atoms are those within 4.5 Å of the guest, in Å from it, as r²SCAN relaxed them. The saddle needn't lie beside the lowest form.", "space_group": "P-4m2 (115)", "conventional_cell_ang": [[4.153, 0.0, 0.0], [0.0, 4.153, 0.0], [0.0, 0.0, 5.924]], "supercell_ang": [[12.458, 0.0, 11.847], [0.0, 12.458, 11.847], [0.0, -12.458, 11.847]], "lowest_form": ["V 0.00 0.00 0.00", "Ga 0.00 2.25 1.51", "Ga 0.00 -2.24 1.51", "As 0.00 0.00 2.75", "In 2.28 0.00 -1.73", "In -2.29 0.00 -1.72", "As 2.04 -2.03 0.03", "As 2.04 2.03 0.03", "As -2.04 -2.03 0.03", "As -2.04 2.03 0.03", "As 0.00 0.00 -3.09"], "highest_saddle": ["V 0.00 0.00 0.00", "As 0.17 0.98 -2.21", "As 2.13 -1.17 0.69", "As -2.09 -1.25 0.76", "Ga -2.29 0.98 -0.67", "Ga 2.38 1.03 -0.77", "In 0.00 -1.27 2.55", "As -2.03 3.00 0.71", "In 0.07 2.96 2.31", "As 2.15 3.00 0.70", "As 0.05 -3.23 -2.01", "In 0.08 -1.21 -3.69", "Ga -2.03 -3.31 -0.67", "Ga 2.14 -3.29 -0.67", "As 0.05 0.92 3.95"]}, "warnings_in_any_run_including_those_set_aside": {"cutoff_below_recommended": "The cutoff of 420 eV is below the recommended 500 eV.", "changed_orbitals": "An atom's p, d or f electrons moved to other orbitals or atoms between two SCF runs.", "neb_electronic_states": "The barrier may be based on energies from two different electronic states.", "neb_end_point": "The last end point has a residual force of 0.0553 eV/Å, so the barrier from this end point is underestimated.", "band_order_not_read": "Two electronic states cross at the path's highest point.", "unstable_start": "The SCF energy dropped by 0.190 eV from the starting state, which is more than expected."}, "run_times": ["a first look at one charge, with several r²SCAN relaxations side by side, in our DFT code (65 atoms): 4,169 s on 16 vCPUs (AMD EPYC).", "a stretch of the search, which is many r²SCAN relaxations and elastic bands, in our DFT code, 13 runs (65 to 145 atoms): 1,281 to 8,027 s each on 32 vCPUs (AMD EPYC, Intel Xeon).", "r²SCAN single point, in our DFT code, 6 runs (65 atoms): 98 to 260 s each on 16 vCPUs (AMD EPYC, Intel Xeon).", "r²SCAN single point, at the higher cutoff and on the finer mesh, in our DFT code, 3 runs (145 atoms): 525 to 706 s each on 16 vCPUs (AMD EPYC).", "relaxations in r²SCAN and then in HSE06, in our DFT code (65 atoms): 949 s on 16 vCPUs (AMD EPYC).", "elastic bands in r²SCAN and then in HSE06, with their ends' relaxations, in our DFT code, 4 runs (65 atoms): 2,477 to 4,325 s each on 32 vCPUs (AMD EPYC, Intel Xeon).", "HSE06 single point, in our DFT code (65 atoms): 1,098 s on 16 vCPUs (AMD EPYC).", "HSE06 single point, in our DFT code (65 atoms): 617 s on 32 vCPUs (AMD EPYC)."]}